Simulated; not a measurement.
{"formula": "BaU2O7", "space_group": "I4_1/amd", "property": "orbital make-up of the electronic states", "method": {"name": "r²SCAN, with Löwdin's projections of the states", "program": "our DFT code", "known_error": "In our tests on 61 crystals, our DFT code and VASP agreed within 0.05 eV on a centre and 1 point on a share nine times in ten, but another choice of orbitals often changes a share by 10 to 60% of itself, and typically moves a centre by 0.1 eV, or by 0.3 for an early metal's d and 0.7 for a metal's p."}, "notes": ["Our DFT code projects the states on free atoms' orbitals, made orthogonal by Löwdin's method, and our own script averages over energy, so counts and shares are approximate.", "A shell's centre is the mean energy of the middle 80% of its filled states, over all its element's atoms, and its marks are the means around their 10% and 90% points. Its count includes its share of the bonds, so a formally empty shell has one too.", "What a shell has below the lowest energy that is counted, as in the 2s bands of N, O and F, is left out, so its count can be short.", "Energies are from the valence-band top, and states are counted down to −12 eV, or −17 for Ba 5p. A shell may have gaps between its marks, so its centre is a mean and needn't be a level. Weight in a distant band can pull a mark far out, and the centre too.", "In reality the 5f states of U are much changed by spin–orbit coupling and by correlation, which are left out, so their figures are only a rough guide.", "The shares of the highest filled and the lowest empty state are means over any states that are degenerate with them. Those within 0.3 eV can differ, since a flatter band nearby can outweigh that state.", "The rest of the states lies in shells that aren't named, such as most elements' outer s, or in no orbital, as between the atoms. Most metals' empty p shells aren't projected on, so their neighbours' counts and shares take in part of that weight.", "The empty d shell of Ba is projected on for the shares, and not for the counts.", "The d shells of Ba and U are wide enough to take in part of the neighbours' states, so their weight in the filled states can be too high.", "These states are calculated without spin–orbit coupling, which would split Ba 5p.", "The remaining notes are on the crystal's structure and ground state.", "Where empty 5f levels set the gap, that in r²SCAN can be far narrower than a hybrid functional's, and we haven't tested it against measurement.", "With spin–orbit coupling a gap in r²SCAN is usually too narrow, so it needn't be nearer the real one than the gap without."], "structure": {"origin_choice": 2, "cell": {"a": 7.16, "c": 11.995}, "sites": [["Ba", "4a", 0, 0.75, 0.125], ["U", "8d", 0, 0, 0.5], ["O", "4b", 0, 0.25, 0.375], ["O", "8e", 0, 0.25, 0.1539], ["O", "16f", 0.2383, 0, 0]], "relaxed_in": "r²SCAN", "starting_structure": "a calculated one from the Materials Project"}, "values": {"filled_shells": {"Ba 5p": {"electrons_per_atom": 5.9, "centre_eV": -10.49, "lower_mark_eV": -10.8, "upper_mark_eV": -10.1}, "U 6d": {"electrons_per_atom": 1.7, "centre_eV": -3.3, "lower_mark_eV": -4.3, "upper_mark_eV": -1.7}, "U 5f": {"electrons_per_atom": 2.6, "centre_eV": -1.71, "lower_mark_eV": -3.0, "upper_mark_eV": -0.3}, "O 2p": {"electrons_per_atom": 4.5, "centre_eV": -2.21, "lower_mark_eV": -3.8, "upper_mark_eV": -0.5}}, "shares_within_0.3_eV_of_the_valence_band_top_percent": {"O 2p": 68, "U 5f": 22, "Ba 5d": 1, "U 6d": 1, "the rest": 8}, "shares_within_0.3_eV_of_the_conduction_band_bottom_percent": {"U 5f": 98, "O 2p": 1}, "shares_of_the_highest_filled_state_percent": {"O 2p": 63, "U 5f": 27, "the rest": 10}, "shares_of_the_lowest_empty_state_percent": {"U 5f": 99, "O 2p": 1}}, "ground_state": {"method": "r²SCAN", "program": "our DFT code", "energy_above_hull_meV_per_atom": 0, "magnetic_order": "none"}, "notes_on_the_results": {"notes": ["The highest energy at which Ba 5p holds most of the states is −10.24 eV, and the next band begins 5.50 eV above that."]}, "run_times": {"this_property": ["Our DFT code, r²SCAN single point with density of states, 2 runs (20 atoms, 5×5×5 k-mesh, 10×10×10 k-mesh for the density of states): 27 s each on 16 vCPUs (AMD EPYC).", "Of these, the runs added for the analysis of the shells (methods run: r²SCAN) used 7.2 vCPU-minutes.", "Of these, the runs added for the analysis of the band edges (methods run: r²SCAN) used 7.2 vCPU-minutes.", "A calculation may also rest on runs that weren't added for it."]}}